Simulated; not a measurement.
{"formula": "CaFePdAs2", "space_group": "I-4m2", "property": "magnetocrystalline anisotropy and orbital moments", "method": {"name": "r²SCAN with spin–orbit coupling, in the projected form, by second variation, summed by tetrahedra", "program": "dft", "known_error": "On 20 ferromagnetic metals in our tests, given their measured structures and orders, it had the measured easy direction for 16 and the anisotropy constant within a factor of two for 10, but another order can reverse its sign. r²SCAN has no unique form for spins that can tilt. On 60 random magnets with small cells, in the DFT code but with smearing, older PAW data and coarser k-meshes, the spin–orbit part in its multicollinear form, which we trust less, differed from the projected form's by a median of 21%, and had the other sign for 6. In the projected form, second variation came within 10% of self-consistent runs for 56 of the 58 of those that had both."}, "notes": ["In the calculated order, spins are opposed in all of the Fe–Fe pairs at 4.16 Å and in none at 5.88 Å. The real crystal's pattern can be another.", "The anisotropy is for 0 K, and includes the dipolar energy. We haven't tested the orbital moments against measurements.", "The remaining notes are on the crystal's structure and ground state.", "r²SCAN puts the magnetic metals Cr, Fe and Co too low in energy beside many of their compounds, so one that has been made can seem unstable, most of all where that element is among its competing phases.", "r²SCAN can give a metal moments that are too large, or that the real one lacks, and can choose the wrong order."], "values": {"anisotropy_constant_MJ_per_m3": -0.64, "anisotropy_energy_meV_per_magnetic_atom": -0.37, "easy_plane_at_right_angles_to": "c", "direction_is_clear_of_the_k_point_error": true, "orbital_moments_μB": {"spins along c": {"Fe": 0.056}, "spins along [1 −1 0]": {"Fe": 0.072}}}, "structure": {"cell": {"a": 4.161, "c": 10.712}, "sites": [["Ca", "2a", 0, 0, 0], ["Fe", "2c", 0, 0.5, 0.25], ["Pd", "2d", 0, 0.5, 0.75], ["As", "4e", 0, 0, 0.3735]], "relaxed_in": "r²SCAN", "starting_structure": "a calculated one from the Open Quantum Materials Database"}, "ground_state": {"method": "r²SCAN", "program": "dft", "energy_above_hull_meV_per_atom": 54, "magnetic_order": "antiferromagnetic"}, "notes_on_the_results": {"notes": ["Spin–orbit coupling is added to the collinear state by second variation. In r²SCAN the spin moments within atomic spheres are Fe ±2.79 μB.", "The spins lie in the plane at right angles to c. Along c they cost 0.372 meV per magnetic atom more, so K = −0.64 MJ/m³, to within about 0.03 from the k-points and how they are summed. Within the plane, [1 −1 0] is easier than [110] by 0.057 meV per magnetic atom. The order has less symmetry than the crystal, and this is for the domain whose spins are reversed by the shortest step along [1 −1 1] and kept by that along [111].", "In meV per magnetic atom, the energy along [1 −1 0] less that along c is made of −0.345 from spin–orbit coupling in second variation with smearing, −0.037 from removing the smearing and +0.010 from the dipolar fields between the atoms (without a sample's shape). Half the change in each element's spin–orbit energy is Ca −0.001, Fe −0.013, Pd −0.320, As −0.006. That splits what two elements cause together equally between them, and would add up to the first part if second order were exact.", "Orbital moments are means over a site's atoms, projected on orthogonalised (Löwdin) atomic orbitals, in second variation, and positive where parallel to the atom's spin.", "The dipolar part is summed over the spin density of the run without spin–orbit coupling. It leaves out each atom's field on itself, taking an atom to be all the points that lie nearest to it.", "In its projected form, r²SCAN sees the spin density only along the direction that is being tested, so a tilt of the spins away from that direction has no exchange field.", "The finest k-mesh has 2,400 points. The directions' energies are summed on it by tetrahedra, which have no smearing but converge more slowly with the k-mesh. The density, the spin and orbital moments and the elements' shares have a Gaussian smearing of 0.1 eV. The PAW data and the cutoff, of 561 eV, are the defaults of the DFT code."]}, "run_times": {"this_property": ["r²SCAN single point (10 atoms, 300 k-points, spin-polarised): 46 s on 8 vCPUs (Intel Xeon).", "NumPy and SciPy, dipolar sum over the spin density: 6 s on 8 vCPUs (Intel Xeon).", "r²SCAN single point with force-theorem magnetic anisotropy, continued from the converged state (10 atoms, 300 k-points, 2,400-point k-mesh for the non-self-consistent bands, spin-polarised): 5.4 min on 8 vCPUs (Intel Xeon).", "Together these used 50 vCPU-minutes."]}}